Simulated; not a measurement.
{"material": "amorphous SiO₂/largely crystalline HfO₂ with an oxide layer of 75% Ta and 25% Zr", "family": "dipole layers between amorphous silica and largely crystalline hafnia", "design": {"dopant": "Zr", "codopant": "Ta", "share": 75}, "added_cations_1e14_per_cm2": {"Ta": 5.44, "Zr": 1.81}, "method": "Learned potentials made this structure. NEP89 quenched the two films, and PET-MAD relaxed them, and then, with every mass set to 25 u, melted the middle of the stack at 5000 K, held it at 3200 K for 4.5 ps, cooled it to 1400 K in 9 ps and then to 100 K, and relaxed it. r²SCAN at 500 eV (PAW, Γ point, dipole correction) then relaxed it for up to 12 steps, towards 0.12 eV/Å. Atoms tagged 0 stayed where the potentials put them, and those tagged 2 moved as one body. The undoped stacks' and crystalline oxides' values were calculated beforehand in the DFT code, with the same PAW files. A threshold shift is the vacuum step of a blank, which is the same stack with a layer of HfO₂, less this stack's.", "check_against_measurements": "This method missed its check: for six elements, differences between mean shifts were 0.32 V off, where 0.25 was allowed and predicting no change gives 0.44. That supports a large change's direction, and not its size. The other quantities are unchecked. No measured shift was compared for Zr.", "limits": "There is no silicon channel, gate metal or fixed charge, and the layer was put at the interface by hand. The potentials have no explicit long-range electrostatics. PET-MAD's energies favour large dipoles more than r²SCAN's do, so it probably exaggerates differences between layers. The slab's free faces can set its gap. The melt's height is fixed by an assumed volume for each oxide, which the added thickness mostly repeats.", "note": "This is one small glass. Its step scatters from glass to glass by 0.6 to 1.2 V, depending on the layer, so only the mean of many is a prediction. A state's shares are as the DFT code divides it among the atoms, and another division would give other shares.", "zero_of_the_shifts": "The blank only adds HfO₂ to HfO₂, which should shift nothing, yet its vacuum step lies 0.26 ± 0.05 V from that of the stack with no layer, for an unknown cause. So the zero of these shifts is unsure by about that much, and those from the blank were mostly more negative than the measured ones. This layer's mean shift is negative from the blank and positive from the stack with no layer, so the calculation doesn't show which way it moves a threshold.", "threshold_shift_of_all_cells_V": {"mean": -0.092, "standard_error": 0.071, "cells": 126, "mean_from_the_stack_with_no_layer": 0.18}, "r2SCAN": {"vacuum_step_hafnia_less_silica_eV": -2.488, "slab_gap_eV": 3.389, "highest_filled_state_shares": {"Si": 0.04, "O": 0.96, "Hf": 0.0, "Ta": 0.0, "Zr": 0.0}, "lowest_empty_state_shares": {"Si": 0.0, "O": 0.35, "Hf": 0.07, "Ta": 0.49, "Zr": 0.09}, "threshold_shift_V": 1.636, "largest_force_left_eV_per_angstrom": 0.115, "dopants": {"Ta": {"effective_coordination_number": 4.87, "oxygen_bond_angstrom": 1.924, "share_of_its_oxygens_on_Si": 0.21, "share_of_its_oxygens_on_Hf": 0.42}, "Zr": {"effective_coordination_number": 5.41, "oxygen_bond_angstrom": 2.1, "share_of_its_oxygens_on_Si": 0.3, "share_of_its_oxygens_on_Hf": 0.2}}, "Si_O_Si_bridges": 44, "oxygens_on_one_Si": 8, "O_O_bonds": 0}, "structure_from_the_learned_potentials": {"cell_angstrom": [10.5, 10.5, 30.0], "elements": "Si O Si O O O O O O Si O O O O Si Si O Si O Si O O O O Si O Si Si O O Si O O Si Si Si O O O Si O Si O O O Si Si Si Si O O O O O O O O O O O Si Si O O Si O O Si O O O O O O O Hf Hf O O Hf O O O Hf O O Hf O Hf O O Hf O Hf O O Hf Hf O O Hf O O Hf O O O O Hf Hf Hf O O O O O Hf O Hf O O O O O O O O Hf Hf O O O Hf Hf Hf O O O O O O Hf Hf O Ta O O O O O O O O Zr O O O O O O O Ta Ta O Ta Ta Ta O O Zr O", "tags": "000101000011010100011110011110011111011001010010000110010001110111100011112121111121212121212111112212112121222211122122222112111221221212221222111111111111111111111111111", "positions_angstrom": [[9.522, 5.212, 6.571], [1.116, 10.161, 7.782], [8.882, 2.516, 6.564], [8.88, 9.887, 13.297], [2.77, 6.05, 5.739], [8.33, 5.0, 12.487], [8.828, 3.955, 5.787], [6.67, 3.954, 9.137], [2.35, 8.626, 5.857], [1.227, 9.735, 6.192], [0.273, 8.052, 13.011], [0.343, 5.686, 12.066], [7.623, 1.512, 6.297], [4.451, 8.222, 10.287], [9.323, 7.994, 6.511], [3.344, 4.435, 9.319], [2.025, 3.406, 5.476], [4.542, 7.228, 9.022], [2.175, 1.933, 7.527], [2.304, 0.302, 11.451], [6.35, 0.307, 12.939], [0.798, 1.961, 9.615], [2.383, 1.911, 11.722], [5.944, 7.46, 8.203], [6.15, 8.318, 6.823], [3.405, 9.807, 12.117], [0.964, 7.145, 11.872], [9.945, 8.347, 9.524], [2.549, 0.152, 9.828], [8.635, 5.38, 7.939], [1.447, 2.0, 6.07], [5.071, 7.817, 12.788], [5.941, 2.184, 11.044], [5.511, 7.293, 14.246], [9.701, 4.605, 11.702], [1.324, 2.844, 10.885], [1.71, 0.561, 5.349], [4.205, 3.1, 9.495], [2.584, 7.268, 11.966], [3.375, 7.465, 6.307], [9.518, 6.581, 5.729], [6.998, 1.412, 11.975], [7.717, 8.217, 6.403], [4.253, 5.744, 9.647], [3.365, 7.484, 7.932], [2.111, 4.739, 6.452], [10.469, 9.632, 13.213], [8.258, 4.146, 8.914], [6.875, 0.624, 7.463], [3.033, 4.495, 7.748], [9.944, 7.774, 8.017], [7.662, 2.542, 12.947], [0.071, 3.226, 11.852], [5.924, 9.937, 6.916], [8.842, 2.826, 8.162], [10.16, 9.979, 9.723], [4.935, 7.755, 5.852], [0.576, 4.932, 6.951], [10.242, 9.147, 5.823], [0.547, 7.562, 10.359], [8.542, 10.168, 9.842], [5.733, 2.681, 9.536], [5.98, 1.523, 8.456], [8.379, 8.521, 10.091], [3.866, 8.274, 11.798], [9.131, 4.499, 10.199], [9.378, 4.119, 17.623], [1.67, 0.915, 8.679], [10.326, 1.927, 6.192], [8.086, 10.448, 8.309], [2.064, 4.2, 10.298], [0.854, 10.384, 12.075], [6.654, 1.036, 19.078], [4.892, 3.535, 20.528], [1.542, 4.597, 24.647], [1.531, 0.008, 19.099], [8.547, 6.042, 23.116], [1.021, 2.103, 18.848], [8.412, 8.752, 20.779], [10.201, 7.572, 20.563], [8.742, 3.492, 20.552], [1.481, 0.954, 21.005], [6.79, 2.206, 22.641], [0.022, 2.522, 20.614], [1.535, 2.153, 24.584], [3.07, 3.823, 18.801], [3.29, 3.449, 24.223], [1.562, 6.807, 20.962], [6.792, 3.456, 24.227], [1.514, 3.648, 21.008], [5.045, 9.847, 24.643], [3.142, 2.507, 20.473], [10.288, 7.449, 22.626], [3.436, 7.488, 20.522], [8.554, 1.041, 20.95], [10.45, 9.265, 19.509], [8.402, 10.313, 19.376], [4.952, 10.314, 19.209], [6.795, 10.176, 22.83], [8.548, 9.854, 24.641], [6.697, 2.461, 20.508], [3.295, 4.92, 22.831], [4.986, 1.044, 20.98], [6.826, 7.604, 20.438], [10.291, 10.175, 22.819], [6.01, 0.988, 15.733], [3.29, 2.199, 22.635], [3.359, 2.229, 15.944], [5.045, 0.79, 23.121], [10.295, 8.703, 24.209], [1.542, 0.787, 23.108], [10.283, 2.203, 22.629], [2.877, 9.189, 19.695], [3.4, 1.131, 18.873], [8.598, 6.212, 20.974], [8.543, 2.161, 24.593], [5.045, 6.038, 23.12], [3.607, 6.548, 18.678], [3.296, 8.701, 24.213], [6.805, 7.454, 22.634], [3.298, 7.447, 22.631], [3.297, 10.172, 22.823], [5.039, 4.599, 24.651], [5.019, 3.986, 17.063], [6.936, 9.039, 18.579], [1.544, 7.406, 24.579], [5.186, 8.789, 20.525], [2.053, 2.898, 17.246], [8.522, 4.965, 19.228], [8.554, 7.41, 24.592], [6.794, 4.927, 22.837], [7.229, 3.435, 15.776], [8.542, 0.794, 23.115], [1.544, 6.033, 23.112], [4.842, 4.803, 18.85], [5.038, 2.156, 24.597], [6.772, 4.025, 19.09], [5.05, 7.407, 24.59], [8.544, 4.604, 24.648], [10.293, 4.92, 22.827], [5.141, 6.236, 20.821], [6.8, 8.704, 24.219], [10.29, 3.45, 24.219], [1.546, 9.847, 24.634], [0.391, 6.193, 17.127], [0.502, 10.072, 14.684], [10.369, 6.234, 18.948], [8.716, 1.283, 15.373], [4.097, 7.288, 15.095], [8.646, 9.383, 16.297], [8.031, 0.744, 10.896], [6.388, 5.921, 14.209], [0.379, 2.118, 16.196], [7.353, 10.324, 14.583], [5.432, 3.454, 14.015], [7.492, 6.626, 18.742], [1.792, 7.38, 16.874], [9.237, 6.754, 16.465], [9.418, 0.793, 18.042], [1.283, 10.218, 17.175], [1.293, 4.648, 16.593], [10.186, 0.154, 16.289], [7.3, 4.209, 13.886], [9.279, 4.222, 14.642], [5.196, 2.67, 15.692], [9.15, 3.079, 16.033], [3.854, 7.581, 16.969], [4.328, 9.268, 17.446], [5.592, 6.821, 17.128], [7.449, 7.774, 16.95], [6.524, 8.376, 15.036]]}, "structure_after_r2SCAN": {"cell_angstrom": [10.5, 10.5, 30.0], "elements": "Si O Si O O O O O O Si O O O O Si Si O Si O Si O O O O Si O Si Si O O Si O O Si Si Si O O O Si O Si O O O Si Si Si Si O O O O O O O O O O O Si Si O O Si O O Si O O O O O O O Hf Hf O O Hf O O O Hf O O Hf O Hf O O Hf O Hf O O Hf Hf O O Hf O O Hf O O O O Hf Hf Hf O O O O O Hf O Hf O O O O O O O O Hf Hf O O O Hf Hf Hf O O O O O O Hf Hf O Ta O O O O O O O O Zr O O O O O O O Ta Ta O Ta Ta Ta O O Zr O", "tags": "000101000011010100011110011110011111011001010010000110010001110111100011112121111121212121212111112212112121222211122122222112111221221212221222111111111111111111111111111", "positions_angstrom": [[9.522, 5.212, 6.571], [1.116, 10.161, 7.782], [8.882, 2.516, 6.564], [9.085, 9.911, 13.326], [2.77, 6.05, 5.739], [8.516, 5.066, 12.521], [8.828, 3.955, 5.787], [6.67, 3.954, 9.137], [2.35, 8.626, 5.857], [1.227, 9.735, 6.192], [0.361, 8.013, 12.974], [0.483, 5.688, 11.954], [7.623, 1.512, 6.297], [4.534, 8.219, 10.295], [9.323, 7.994, 6.511], [3.372, 4.432, 9.306], [2.025, 3.406, 5.476], [4.542, 7.228, 9.022], [2.175, 1.933, 7.527], [2.434, 0.308, 11.429], [6.523, 0.372, 13.07], [0.824, 1.949, 9.637], [2.475, 1.917, 11.708], [5.944, 7.46, 8.203], [6.15, 8.318, 6.823], [3.57, 9.845, 12.095], [1.085, 7.158, 11.816], [10.006, 8.361, 9.514], [2.604, 0.163, 9.803], [8.635, 5.38, 7.939], [1.447, 2.0, 6.07], [5.202, 7.833, 12.827], [5.993, 2.156, 11.06], [5.743, 7.26, 14.243], [9.819, 4.614, 11.658], [1.397, 2.836, 10.878], [1.71, 0.561, 5.349], [4.23, 3.098, 9.513], [2.697, 7.309, 11.983], [3.375, 7.465, 6.307], [9.518, 6.581, 5.729], [7.086, 1.416, 11.982], [7.717, 8.217, 6.403], [4.263, 5.747, 9.648], [3.365, 7.484, 7.932], [2.111, 4.739, 6.452], [10.66, 9.595, 13.23], [8.258, 4.146, 8.914], [6.875, 0.624, 7.463], [3.033, 4.495, 7.748], [9.944, 7.774, 8.017], [7.846, 2.578, 12.847], [0.157, 3.229, 11.851], [5.924, 9.937, 6.916], [8.842, 2.826, 8.162], [10.191, 9.996, 9.719], [4.935, 7.755, 5.852], [0.576, 4.932, 6.951], [10.242, 9.147, 5.823], [0.666, 7.617, 10.317], [8.569, 10.143, 9.828], [5.754, 2.67, 9.55], [5.98, 1.523, 8.456], [8.444, 8.502, 10.1], [3.995, 8.293, 11.819], [9.143, 4.464, 10.207], [9.751, 4.005, 17.55], [1.67, 0.915, 8.679], [10.326, 1.927, 6.192], [8.086, 10.448, 8.309], [2.095, 4.195, 10.281], [1.012, 10.354, 12.085], [7.136, 0.678, 19.184], [5.35, 3.124, 20.66], [2.022, 4.19, 24.734], [1.997, -0.351, 19.117], [9.027, 5.636, 23.204], [1.51, 1.773, 18.944], [8.878, 8.368, 20.873], [10.673, 7.207, 20.655], [9.241, 3.125, 20.552], [1.944, 0.548, 21.071], [7.27, 1.8, 22.728], [0.489, 2.129, 20.7], [2.015, 1.747, 24.672], [3.53, 3.454, 18.904], [3.771, 3.043, 24.31], [2.03, 6.414, 21.046], [7.272, 3.05, 24.315], [1.976, 3.254, 21.123], [5.525, 9.441, 24.731], [3.59, 2.117, 20.564], [10.769, 7.042, 22.713], [3.889, 7.119, 20.597], [9.026, 0.667, 21.054], [10.922, 8.9, 19.602], [8.879, 9.939, 19.489], [5.442, 9.952, 19.335], [7.275, 9.77, 22.918], [9.028, 9.448, 24.729], [7.184, 2.088, 20.603], [3.775, 4.514, 22.919], [5.49, 0.639, 21.091], [7.283, 7.225, 20.513], [10.771, 9.769, 22.907], [6.366, 0.899, 15.876], [3.77, 1.793, 22.723], [3.726, 2.077, 16.031], [5.525, 0.384, 23.209], [10.775, 8.296, 24.297], [2.023, 0.381, 23.196], [10.764, 1.796, 22.717], [3.296, 8.773, 19.735], [3.873, 0.73, 19.018], [9.052, 5.835, 21.039], [9.023, 1.754, 24.68], [5.525, 5.632, 23.207], [4.158, 6.224, 18.746], [3.776, 8.295, 24.301], [7.285, 7.048, 22.722], [3.778, 7.041, 22.718], [3.777, 9.766, 22.91], [5.519, 4.193, 24.739], [5.466, 3.81, 17.173], [7.379, 8.697, 18.706], [2.024, 7.0, 24.666], [5.632, 8.398, 20.629], [2.401, 2.67, 17.328], [8.937, 4.635, 19.272], [9.034, 7.004, 24.679], [7.274, 4.52, 22.925], [7.583, 3.366, 15.748], [9.023, 0.388, 23.202], [2.024, 5.627, 23.2], [5.284, 4.442, 19.034], [5.518, 1.75, 24.684], [7.212, 3.651, 19.21], [5.53, 7.0, 24.677], [9.024, 4.198, 24.736], [10.774, 4.514, 22.915], [5.606, 5.838, 20.916], [7.28, 8.298, 24.307], [10.77, 3.044, 24.306], [2.026, 9.441, 24.721], [0.773, 5.966, 17.199], [0.746, 9.95, 14.71], [10.778, 5.93, 19.02], [9.025, 1.149, 15.465], [4.376, 7.176, 15.162], [8.952, 9.246, 16.374], [8.063, 0.685, 10.914], [6.598, 5.876, 14.174], [0.689, 1.957, 16.295], [7.59, 10.242, 14.62], [5.692, 3.389, 14.093], [7.845, 6.26, 18.782], [2.199, 7.142, 17.082], [9.643, 6.608, 16.529], [9.891, 0.483, 18.209], [1.66, 10.032, 17.183], [1.733, 4.442, 16.695], [10.511, 0.009, 16.368], [7.546, 4.175, 13.881], [9.616, 4.072, 14.527], [5.543, 2.562, 15.759], [9.494, 2.971, 15.949], [4.275, 7.339, 17.056], [4.782, 9.013, 17.534], [6.04, 6.644, 17.033], [7.832, 7.573, 16.965], [6.813, 8.297, 15.022]]}, "run_times": ["melt and quench of 2 cells with the learned potential PET-MAD, 64 runs (171 atoms): 2,105 to 7,622 s each on 4 vCPUs (AMD EPYC, Intel Xeon).", "r²SCAN relaxation, 127 runs (171 atoms): 131 to 678 s each on 16 vCPUs (AMD EPYC, Intel Xeon).", "HSE06 single point, 4 runs (171 atoms): 549 to 724 s each on 16 vCPUs (AMD EPYC)."]}